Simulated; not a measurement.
{"step": "NH3* + F* → NH2* + HF*", "covered_by": "N*, 6 in the cell, or 6.0 a nm²", "face": "Rh(111)", "about": "Part of a network of reactions for the thermal atomic layer deposition of Rh on itself. The slab was cut from the crystal at rev-vdW-DF2's lattice (a = 3.811 Å), and is 6.6 Å thick, with its lowest 50% of atoms held. In rev-vdW-DF2's tests of this slab with Cl, CO and an adatom, a finer k-mesh than the energies' moved an energy of adsorption by up to 0.01 eV (0.6%), a wider cell (where the site was the same) by 0.04 eV (2.1%), and more held layers by 0.06 eV (3.0%), where the percentages are of those energies' mean size. The clean slab has no moment in rev-vdW-DF2, but r²SCAN+rVV10 has a magnetic state that is 3 meV an atom lower, which isn't used.", "method": "Plane-wave PAW DFT in our DFT code. rev-vdW-DF2 made the structures and vibrations, from starts that learned potentials proposed, and r²SCAN+rVV10, optB88-vdW and RPBE are single points on those structures. optB88-vdW is close kin to rev-vdW-DF2, so their agreement shows little. RPBE has no dispersion, so it binds large fragments too weakly, to the slab and to each other. A star marks what is adsorbed. Energies are electronic, with no zero-point energy unless they say so. PET-MAD ran with D3 dispersion. The slab is Rh64, with its lowest 32 atoms held, in a cell of 1.01 nm² by 22.5 Å, with a dipole correction. Its k-mesh is 2×2 shifted for structures and 3×3 shifted for energies, which are extrapolated from a Gaussian smearing of 0.2 eV. Each energy had a search for lower electronic states. rev-vdW-DF2's also tested for a magnet, and the other methods have spin only where it found one. In a bond or a structure the slab's atoms are marked (s) and the layer's (l), and z is from the slab's highest atom under the layer alone. Atoms count as bonded within 1.22 times the sum of their covalent radii plus 0.1 Å, and hollows of different stacking aren't told apart. Wavenumbers are with the slab held still, so by the reduced mass the stretch of a bond to one of its atoms is too low, by up to about half where that atom is much the lighter. The layer is held still too, so the stretch of a heavy atom's bond to one of its light atoms can be several times too low. The layer's copies are spectators, and whatever the equation names is added to them. Every structure has that same count, which stay whole on the slab but are arranged anew, and its energy is taken against the layer alone, as its own search arranged it, which needn't be the lowest way. What is added can squeeze the spectators into the rest of a small cell, which can cost more than on a wide face at this coverage. Only a metal atom that is added, bare or in a complex, may bond to spectators, and not if one of its ligands is their like. Any other bond to one counts as another species, and so as another step. Whether such a layer would form, or last at a process's temperature, isn't tested here. Each reactant and product is at its lowest found, in a cell of its own with the whole layer.", "the_layer_alone_in_rev-vdW-DF2": {"copies_by_their_bonds": {"N to 3 Rh": 6}}, "search": "The learned potential PET-MAD began 18 scans and 40 guesses with the bonds half made, tried tops in 64 further arrangements of the spectators, and refined the lowest. DFT tried 3 of its lowest paths, and a lower one may exist. Moves between sites, of the spectators too, are taken to be faster than the step.", "known_errors": ["Against 15 barriers of small molecules on Ru, Rh, Ir and NiAl, derived from measurements (three are those of functionals that match molecular beams, one of them RPBE), the mean absolute error was 0.41 eV (46% of the mean size) in rev-vdW-DF2, 0.50 (55%) in r²SCAN+rVV10, 0.35 (39%) in optB88-vdW and 0.16 (18%) in RPBE. On average rev-vdW-DF2 put the 7 from the gas 0.56 eV (77%) too low, the 5 splittings on the surface 0.29 eV (31%) too low and the 3 recombinations 0.28 eV (22%) too high. In rev-vdW-DF2, 29 differences between them of over 0.2 eV (0.87 on average) were 58% off, and 86% had the right sign. So rev-vdW-DF2 missed our pass mark (0.2 eV and 25%, with differences under 50% off and 85% right in sign). RPBE met it. Trends between faces are barely tested. No measured case had a halogen, a precursor or a large ligand, or was on Mo or a silicide.", "That check is of clean faces. Among spectators only two values were checked, water's binding among O on Ru and CO's barrier to burning among O on Rh (with 0.44 of a layer, against the measured 0.5), and the mean absolute error was 0.18 eV (20% of the mean size) in rev-vdW-DF2, 0.33 (37%) in r²SCAN+rVV10, 0.18 (21%) in optB88-vdW and 0.27 (30%) in RPBE. These are too few for a pass.", "A lower arrangement may exist. A fragment that is no step's reactant has seldom had such a start.", "Of 161 random states and tops on covered faces, a search twice as long from another seed found one lower by over 0.1 eV for 29 (18%), by 1.12 eV at most, and only a higher one for 25. It found one for 1 of the 2 that had none.", "In 14 random cases with no spin in the narrower cells, VASP's r²SCAN+rVV10 gave the saddles' heights over their two ends within 0.008 eV of this program's on average (1.0% of their mean size), and 0.04 eV at worst."], "outcome": "The top is a saddle that was converged on DFT's forces, with a negative curvature along its mode. DFT relaxations from its two sides gave the structures before and after it. Those could stop at 0.05 eV/Å, so either may be a shelf and no true minimum.", "top_above_the_reactants_eV": {"covered": {"rev-vdW-DF2": 0.92, "r²SCAN+rVV10": 0.97, "optB88-vdW": 0.95, "RPBE": 0.91, "range": "0.06 eV, 6% of their mean size (0.05 eV without RPBE)"}, "clean": {"rev-vdW-DF2": 0.67, "r²SCAN+rVV10": 0.77, "optB88-vdW": 0.71, "RPBE": 0.64}}, "top_above_the_products_eV": {"covered": {"rev-vdW-DF2": 0.42, "r²SCAN+rVV10": 0.4, "optB88-vdW": 0.41, "RPBE": 0.51, "range": "0.11 eV, 25% of their mean size (0.02 eV without RPBE)"}, "clean": {"rev-vdW-DF2": 0.33, "r²SCAN+rVV10": 0.26, "optB88-vdW": 0.32, "RPBE": 0.48}}, "reaction_energy_eV": {"covered": {"rev-vdW-DF2": 0.5, "r²SCAN+rVV10": 0.57, "optB88-vdW": 0.53, "RPBE": 0.4, "range": "0.17 eV, 34% of their mean size (0.07 eV without RPBE)", "signs": "agree"}, "clean": {"rev-vdW-DF2": 0.34, "r²SCAN+rVV10": 0.51, "optB88-vdW": 0.39, "RPBE": 0.16}}, "rise_of_the_top_from_the_clean_face_eV": {"rev-vdW-DF2": 0.22, "r²SCAN+rVV10": 0.23, "optB88-vdW": 0.21, "RPBE": 0.27, "range": "0.06 eV, 26% of their mean size (0.02 eV without RPBE)", "signs": "agree"}, "rates": {"about": "By transition-state theory, at kT/h over the highest in free energy of the top and the two sides, with no tunnelling, diffusion or count of equivalent paths. Where two fragments meet, a constant is per site, and is to be multiplied by both coverages. The adsorbate's atoms vibrate harmonically on a rigid slab, with imaginary modes and those under 50 cm⁻¹ raised to that, which understates the entropy of what is loosely bound. They leave out the layer's own vibrations and the entropy of its arrangements.", "°C": [200, 300, 400], "forward": {"rev-vdW-DF2_zero_point_change_to_the_top_eV": -0.1, "rev-vdW-DF2_prefactor_over_the_top_at_300_°C_per_s": "3.0e+12", "log10_rate_constant_per_s": {"rev-vdW-DF2": [3.8, 5.3, 6.4], "r²SCAN+rVV10": [3.2, 4.9, 6.0], "optB88-vdW": [3.5, 5.1, 6.2], "RPBE": [3.8, 5.4, 6.4], "range": [0.6, 0.5, 0.4], "range_without_RPBE": [0.6, 0.4, 0.4]}}, "backward": {"rev-vdW-DF2_zero_point_change_to_the_top_eV": -0.01, "rev-vdW-DF2_prefactor_over_the_top_at_300_°C_per_s": "4.0e+11", "log10_rate_constant_per_s": {"rev-vdW-DF2": [7.3, 8.1, 8.5], "r²SCAN+rVV10": [7.5, 8.2, 8.7], "optB88-vdW": [7.4, 8.1, 8.6], "RPBE": [6.3, 7.2, 7.8], "range": [1.2, 1.0, 0.9], "range_without_RPBE": [0.2, 0.1, 0.2]}}}, "in_rev-vdW-DF2": {"apart": {"NH3*": "N to 1 Rh", "F*": "F to 1 Rh", "HF*": "no bond to the slab", "NH2*": "N to 2 Rh"}, "along_the_path": {"before": {"eV_against_the_top_on_the_structures_mesh": -1.13, "parting_N1–H4_Å": 1.04, "forming_H4–F5_Å": 1.7, "bonded": "N to 1 Rh; F to 1 Rh"}, "top": {"eV_against_the_top_on_the_structures_mesh": 0.0, "parting_N1–H4_Å": 1.73, "forming_H4–F5_Å": 0.98, "bonded": "N to 1 Rh"}, "after": {"eV_against_the_top_on_the_structures_mesh": -0.27, "parting_N1–H4_Å": 3.18, "forming_H4–F5_Å": 0.95, "bonded": "N to 2 Rh"}}, "at_the_top": {"bonds_to_the_slab_Å": {"N1–Rh(s)": [2.05]}, "own_bonds_Å": {"N1–H2": 1.02, "N1–H3": 1.02, "H4–F5": 0.98}, "bader_charge_e": -0.31, "bader_charges_e": {"N1": -1.04, "H2": 0.39, "H3": 0.39, "H4": 0.67, "F5": -0.72}, "work_function_eV": {"the_layer_alone": 6.04, "with_it": 5.71}, "wavenumbers_cm-1": "262i 73 132 136 184 414 495 572 713 904 912 1468 2829 3339 3443", "to_the_nearest_spectators_Å": ["H2–N(l) 2.62", "H3–N(l) 2.86", "N1–N(l) 3.37"], "structure_Å": "N1 0.00 0.00 1.64; H2 -0.78 0.41 2.16; H3 0.30 -0.88 2.08; H4 1.55 0.65 2.07; F5 2.51 0.83 2.18; Rh(s) 0.41 0.69 -0.24; N(l) -2.31 2.21 1.03; N(l) 1.82 -2.99 0.88; N(l) -2.29 -2.40 1.03"}}, "run_times": ["a search for a fragment's layers with the learned potential PET-MAD (84 atoms): 974 s on 16 vCPUs (AMD EPYC).", "anneals by molecular dynamics, and relaxations with a learned potential, and not DFT (70 atoms): 98 s on one shared H100.", "relaxations with a learned potential, and not DFT (70 atoms): 1 s on one shared H100.", "rev-vdW-DF2 relaxation of a slab in our DFT code, 5 runs (70 atoms): 38 to 55 s each on 16 vCPUs (AMD EPYC).", "rev-vdW-DF2 single point on a slab in our DFT code, with a search for lower electronic states, 3 runs (70 to 75 atoms): 51 to 294 s each on 16 vCPUs (AMD EPYC, Intel Xeon).", "a search for a fragment's poses with the learned potential PET-MAD (68 atoms): 59 s on 16 vCPUs (AMD EPYC).", "a search for a step's saddles with the learned potential PET-MAD, 2 runs (69 to 75 atoms): 1,548 to 1,612 s each on 16 vCPUs (AMD EPYC).", "a search for a fragment's poses among spectators with the learned potential PET-MAD (74 atoms): 240 s on 16 vCPUs (Intel Xeon).", "rev-vdW-DF2 search for a saddle and its ends in our DFT code, with the learned potential PET-MAD choosing the steps (75 atoms): 597 s on 16 vCPUs (AMD EPYC).", "r²SCAN+rVV10 single point on a slab in our DFT code, with a search for lower electronic states, 2 runs (70 to 75 atoms): 237 to 325 s each on 16 vCPUs (Intel Xeon).", "optB88-vdW single point on a slab in our DFT code, with a search for lower electronic states, 2 runs (70 to 75 atoms): 46 to 51 s each on 16 vCPUs (AMD EPYC).", "RPBE single point on a slab in our DFT code, with a search for lower electronic states, 2 runs (70 to 75 atoms): 36 to 44 s each on 16 vCPUs (AMD EPYC).", "rev-vdW-DF2 force constants of an adsorbate by finite differences in our DFT code (75 atoms): 553 s on 16 vCPUs (Intel Xeon)."]}